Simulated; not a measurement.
{"material": "monolayer HfS₂ on VTe₂", "family": "contacts to monolayer semiconductors", "design": {"channel": "HfS2", "contact": "VTe2", "face": null}, "system": "monolayer HfS₂ on VTe₂", "channel": "HfS₂", "contact": "VTe₂", "contact_structure": "1T", "contact_face": "(0001)", "method": "One unstrained sheet on a slab of the contact, relaxed in r²SCAN+rVV10 by our DFT code, with 0.1 eV of Gaussian smearing, from a structure that the learned potential PET-MAD had chosen and relaxed. The free sheet's HSE06 band edges, with spin–orbit shifts from r²SCAN in VASP, are placed by the electrostatic potential at the sheet's innermost atoms. The values are the cells' weighted mean.", "check_against_measurements": {"summary": "Against published spectra of 18 monolayers on clean conductors (such as those of Bruix et al.), hole barriers were 0.20 eV off (root mean square, and 0.64 at worst), and the change from one channel to another 0.13 eV off, while three monolayer transistors' electron barriers (Xing et al. and Liu et al.) were 0.16 to 0.63 eV under the calculated ones. The change from one contact to another is much less sure: in those spectra it was 0.23 eV off, no better than predicting no change (0.20), and in devices, mostly of thicker flakes that were calculated as one sheet, it was 0.34 eV off against 0.42, a gain that rests on one laboratory's series, with only 5 of 14 large calculated changes measured at half their size or more. One more measured contact gave no result, as its relaxation didn't settle. A later comparison, with one spectrum each of MoSSe, WSSe, PtTe₂, phosphorene, arsenene and PbI₂ (such as that of Sakano et al.), was worse: their hole barriers were 0.38 eV off (0.73 for phosphorene), and a change of channel 0.41 eV, against 0.73 for predicting none. Beyond those, only the dichalcogenides of Mo and W, PtSe₂, InSe and GaSe were compared. The other properties, the metallic compounds and most of the other contacts weren't.", "properties": {"electron barrier": {"bar": "missed, with an error of 0.23 eV in a change of contact in spectra, against 0.20 for predicting no change, though it met the bar in devices and, over all the spectra, for a change of channel", "least_change_taken_as_resolved": "0.45 eV"}, "hole barrier": {"bar": "missed, with an error of 0.23 eV in a change of contact in spectra, against 0.20 for predicting no change, though it met the bar in devices and, over all the spectra, for a change of channel", "least_change_taken_as_resolved": "0.45 eV"}}, "failed": {"a barrier's change between two contacts, against spectra": "an error in a change of 0.23 eV, against a bar of 0.40 and 0.20 for predicting no change, though it beat that against devices"}}, "limits": "This is an ideal, clean and static contact to an undoped sheet, unlike a metal that is evaporated straight onto one. The free sheet's edges are moved rigidly, which leaves out the contact's screening of the gap and the mixing of their states. Barriers read from transistors can be far lower. Only pure Fe, Co and Ni have spin, and no charge density wave is looked for, though a contact's free top layer can relax into one. The sheet can shift one thin slab's work function by up to about 0.3 eV.", "definitions": "The electron barrier is the sheet's conduction edge less the Fermi level, and the hole barrier the Fermi level less its valence edge. The spacing is between the two facing planes of atoms. The work of separation parts the two without letting either relax.", "free_sheet": {"structure": "1T", "lattice_A": [3.633, 3.633], "ionisation_energy_eV": 6.946, "electron_affinity_eV": 4.893}, "values": {"electron_barrier_eV": 0.274, "hole_barrier_eV": 1.779, "work_function_of_slab_underside_eV": 4.825, "vacuum_level_change_on_adding_sheet_eV": 0.338, "rigid_work_of_separation_J_per_m2": 0.296, "spacing_between_outer_planes_A": 3.347}, "cells": [{"contact_thickness": "2 layers", "contact_strains": [0.0124, 0.0124], "area_A2": 11.43, "weight": 0.688, "values": {"electron_barrier_eV": 0.274, "hole_barrier_eV": 1.779, "work_function_of_slab_underside_eV": 4.874, "vacuum_level_change_on_adding_sheet_eV": 0.29, "rigid_work_of_separation_J_per_m2": 0.31, "spacing_between_outer_planes_A": 3.255}, "largest_force_eV_per_A": 0.022, "structure_from_learned_potential": {"cell_A": [[3.633, 0.0, 0.0], [-1.817, 3.146, 0.0], [0.0, 0.0, 30.306]], "symbols": ["Hf", "S", "S", "Te", "V", "Te", "Te", "V", "Te"], "positions_A": [[1.815, 1.078, 21.883], [1.816, 3.178, 23.306], [3.631, 2.126, 20.436], [-0.039, 0.02, 17.182], [1.777, 1.064, 15.504], [-0.039, 2.116, 13.818], [0.0, 0.0, 10.373], [1.817, 1.049, 8.692], [0.0, 2.098, 7.0]]}, "structure_after_dft": {"cell_A": [[3.633, 0.0, 0.0], [-1.817, 3.146, 0.0], [0.0, 0.0, 30.306]], "symbols": ["Hf", "S", "S", "Te", "V", "Te", "Te", "V", "Te"], "positions_A": [[1.808, 1.076, 21.844], [1.808, 3.173, 23.281], [3.625, 2.125, 20.401], [-0.013, 0.016, 17.146], [1.804, 1.065, 15.444], [-0.012, 2.114, 13.77], [0.0, 0.0, 10.467], [1.817, 1.049, 8.795], [0.0, 2.098, 7.092]]}}, {"contact_thickness": "2 layers", "contact_strains": [-0.0273, -0.0273], "area_A2": 137.18, "weight": 0.312, "values": {"electron_barrier_eV": 0.276, "hole_barrier_eV": 1.777, "work_function_of_slab_underside_eV": 4.718, "vacuum_level_change_on_adding_sheet_eV": 0.444, "rigid_work_of_separation_J_per_m2": 0.266, "spacing_between_outer_planes_A": 3.549}, "largest_force_eV_per_A": 0.037, "structure_from_learned_potential": {"cell_A": [[0.0, 12.586, 0.0], [-10.9, -6.293, 0.0], [0.0, 0.0, 31.188]], "symbols": ["Hf", "S", "S", "Hf", "S", "S", "Hf", "S", "S", "Hf", "S", "S", "Hf", "S", "S", "Hf", "S", "S", "Hf", "S", "S", "Hf", "S", "S", "Hf", "S", "S", "Hf", "S", "S", "Hf", "S", "S", "Hf", "S", "S", "Te", "Te", "Te", "Te", "Te", "Te", "Te", "Te", "Te", "Te", "Te", "Te", "Te", "V", "V", "V", "V", "V", "V", "V", "V", "V", "V", "V", "V", "V", "Te", "Te", "Te", "Te", "Te", "Te", "Te", "Te", "Te", "Te", "Te", "Te", "Te", "Te", "Te", "Te", "Te", "Te", "Te", "Te", "Te", "Te", "Te", "Te", "Te", "Te", "V", "V", "V", "V", "V", "V", "V", "V", "V", "V", "V", "V", "V", "Te", "Te", "Te", "Te", "Te", "Te", "Te", "Te", "Te", "Te", "Te", "Te", "Te"], "positions_A": [[-14.98, 4.318, 22.746], [-14.973, 6.417, 24.173], [-13.171, 5.372, 21.283], [-11.349, 4.314, 22.719], [-11.348, 6.406, 24.155], [-9.523, 5.363, 21.28], [-13.164, 7.462, 22.736], [-13.168, 9.555, 24.172], [-11.341, 8.51, 21.298], [-14.982, 10.608, 22.743], [-14.974, 12.707, 24.17], [-13.162, 11.647, 21.298], [-9.529, 7.458, 22.74], [-9.536, 9.548, 24.184], [-7.702, 8.517, 21.319], [-11.349, 10.604, 22.756], [-11.355, 12.71, 24.172], [-9.53, 11.643, 21.326], [-13.166, 13.753, 22.734], [-13.156, 15.856, 24.157], [-11.35, 14.793, 21.284], [-5.895, 7.461, 22.754], [-5.886, 9.559, 24.185], [-4.084, 8.517, 21.3], [-7.714, 10.606, 22.776], [-7.72, 12.715, 24.188], [-5.908, 11.664, 21.326], [-9.536, 13.752, 22.749], [-9.539, 15.86, 24.158], [-7.72, 14.795, 21.305], [-5.901, 13.756, 22.76], [-5.901, 15.861, 24.173], [-4.091, 14.805, 21.3], [-7.715, 16.899, 22.737], [-7.716, 18.994, 24.168], [-5.893, 17.954, 21.297], [-0.005, 0.001, 17.74], [-0.839, 3.399, 17.72], [-3.35, 0.954, 17.727], [-5.868, -1.471, 17.705], [-8.395, -3.869, 17.71], [-1.671, 6.775, 17.728], [-4.188, 4.349, 17.728], [-6.688, 1.923, 17.716], [-9.21, -0.481, 17.705], [-2.515, 10.146, 17.736], [-5.041, 7.73, 17.719], [-7.545, 5.321, 17.729], [-10.044, 2.902, 17.736], [-1.395, 1.447, 15.981], [-2.238, 4.842, 15.972], [-4.732, 2.408, 15.97], [-7.252, -0.009, 15.958], [-9.787, -2.419, 15.962], [-3.076, 8.213, 15.978], [-5.59, 5.788, 15.972], [-8.092, 3.378, 15.978], [-10.616, 0.975, 15.975], [-3.898, -0.991, 15.975], [-6.432, -3.411, 15.961], [-8.952, 6.763, 15.979], [-0.554, 10.639, 15.992], [-1.945, -0.494, 14.235], [-2.783, 2.9, 14.225], [-5.292, 0.472, 14.223], [-7.822, -1.944, 14.217], [-10.341, -4.364, 14.228], [-3.634, 6.287, 14.224], [-6.14, 3.859, 14.224], [-8.656, 1.451, 14.225], [-0.278, 5.331, 14.223], [-4.466, 9.667, 14.225], [-6.992, 7.244, 14.224], [-9.5, 4.83, 14.235], [-1.115, 8.713, 14.233], [0.0, 0.0, 10.498], [-0.838, 3.388, 10.498], [-3.354, 0.968, 10.498], [-5.869, -1.452, 10.498], [-8.384, -3.873, 10.498], [-1.677, 6.777, 10.498], [-4.192, 4.357, 10.498], [-6.708, 1.936, 10.498], [-9.223, -0.484, 10.498], [-2.515, 10.166, 10.498], [-5.031, 7.745, 10.498], [-7.546, 5.325, 10.498], [-10.061, 2.904, 10.498], [-1.397, 1.452, 8.749], [-2.236, 4.841, 8.749], [-4.751, 2.42, 8.749], [-7.266, 0.0, 8.749], [-9.782, -2.42, 8.749], [-3.074, 8.229, 8.749], [-5.59, 5.809, 8.749], [-8.105, 3.388, 8.749], [-10.62, 0.968, 8.749], [-3.913, -0.968, 8.749], [-6.428, -3.388, 8.749], [-8.943, 6.777, 8.749], [-0.559, 10.65, 8.749], [-1.956, -0.484, 7.0], [-2.795, 2.904, 7.0], [-5.31, 0.484, 7.0], [-7.825, -1.936, 7.0], [-10.341, -4.357, 7.0], [-3.633, 6.293, 7.0], [-6.149, 3.873, 7.0], [-8.664, 1.452, 7.0], [-0.28, 5.325, 7.0], [-4.472, 9.682, 7.0], [-6.987, 7.261, 7.0], [-9.502, 4.841, 7.0], [-1.118, 8.713, 7.0]]}, "structure_after_dft": {"cell_A": [[0.0, 12.586, 0.0], [-10.9, -6.293, 0.0], [0.0, 0.0, 31.188]], "symbols": ["Hf", "S", "S", "Hf", "S", "S", "Hf", "S", "S", "Hf", "S", "S", "Hf", "S", "S", "Hf", "S", "S", "Hf", "S", "S", "Hf", "S", "S", "Hf", "S", "S", "Hf", "S", "S", "Hf", "S", "S", "Hf", "S", "S", "Te", "Te", "Te", "Te", "Te", "Te", "Te", "Te", "Te", "Te", "Te", "Te", "Te", "V", "V", "V", "V", "V", "V", "V", "V", "V", "V", "V", "V", "V", "Te", "Te", "Te", "Te", "Te", "Te", "Te", "Te", "Te", "Te", "Te", "Te", "Te", "Te", "Te", "Te", "Te", "Te", "Te", "Te", "Te", "Te", "Te", "Te", "Te", "Te", "V", "V", "V", "V", "V", "V", "V", "V", "V", "V", "V", "V", "V", "Te", "Te", "Te", "Te", "Te", "Te", "Te", "Te", "Te", "Te", "Te", "Te", "Te"], "positions_A": [[-14.976, 4.319, 22.648], [-14.974, 6.42, 24.08], [-13.165, 5.37, 21.194], [-11.347, 4.316, 22.632], [-11.347, 6.409, 24.074], [-9.527, 5.365, 21.192], [-13.161, 7.464, 22.636], [-13.169, 9.559, 24.074], [-11.339, 8.506, 21.198], [-14.98, 10.609, 22.627], [-14.973, 12.703, 24.07], [-13.157, 11.65, 21.189], [-9.527, 7.458, 22.645], [-9.535, 9.551, 24.09], [-7.705, 8.518, 21.217], [-11.347, 10.606, 22.648], [-11.356, 12.707, 24.078], [-9.526, 11.648, 21.221], [-13.164, 13.755, 22.628], [-13.158, 15.851, 24.072], [-11.346, 14.8, 21.193], [-5.893, 7.461, 22.644], [-5.885, 9.556, 24.089], [-4.079, 8.522, 21.196], [-7.712, 10.608, 22.672], [-7.716, 12.715, 24.092], [-5.903, 11.662, 21.221], [-9.534, 13.755, 22.65], [-9.533, 15.858, 24.075], [-7.722, 14.8, 21.202], [-5.897, 13.759, 22.651], [-5.896, 15.862, 24.074], [-4.087, 14.803, 21.194], [-7.714, 16.9, 22.635], [-7.709, 18.994, 24.077], [-5.896, 17.956, 21.189], [0.01, -0.015, 17.724], [-0.815, 3.428, 17.636], [-3.281, 0.953, 17.685], [-5.841, -1.488, 17.61], [-8.432, -3.885, 17.627], [-1.702, 6.842, 17.673], [-4.186, 4.358, 17.567], [-6.671, 1.907, 17.609], [-9.212, -0.437, 17.614], [-2.508, 10.186, 17.716], [-5.074, 7.732, 17.612], [-7.594, 5.269, 17.686], [-10.079, 2.907, 17.715], [-1.266, 1.424, 15.908], [-2.133, 4.952, 15.896], [-4.643, 2.285, 15.895], [-7.209, -0.072, 15.887], [-9.748, -2.336, 15.89], [-3.104, 8.367, 15.905], [-5.764, 5.792, 15.894], [-8.198, 3.304, 15.905], [-10.676, 1.105, 15.894], [-3.776, -0.971, 15.895], [-6.543, -3.409, 15.888], [-9.027, 6.659, 15.897], [-0.56, 10.666, 15.905], [-1.909, -0.472, 14.134], [-2.733, 2.933, 14.21], [-5.254, 0.442, 14.145], [-7.829, -1.936, 14.11], [-10.319, -4.348, 14.157], [-3.684, 6.318, 14.243], [-6.143, 3.806, 14.22], [-8.662, 1.436, 14.157], [-0.26, 5.397, 14.143], [-4.498, 9.694, 14.163], [-7.056, 7.232, 14.144], [-9.521, 4.8, 14.131], [-1.148, 8.755, 14.135], [0.0, 0.0, 10.655], [-0.838, 3.388, 10.655], [-3.354, 0.968, 10.655], [-5.869, -1.452, 10.655], [-8.384, -3.873, 10.655], [-1.677, 6.777, 10.655], [-4.192, 4.357, 10.655], [-6.708, 1.936, 10.655], [-9.223, -0.484, 10.655], [-2.515, 10.166, 10.655], [-5.031, 7.745, 10.655], [-7.546, 5.325, 10.655], [-10.061, 2.904, 10.655], [-1.397, 1.452, 8.923], [-2.236, 4.841, 8.923], [-4.751, 2.42, 8.923], [-7.266, 0.0, 8.923], [-9.782, -2.42, 8.923], [-3.074, 8.229, 8.923], [-5.59, 5.809, 8.923], [-8.105, 3.388, 8.923], [-10.62, 0.968, 8.923], [-3.913, -0.968, 8.923], [-6.428, -3.388, 8.923], [-8.943, 6.777, 8.923], [-0.559, 10.65, 8.923], [-1.956, -0.484, 7.172], [-2.795, 2.904, 7.172], [-5.31, 0.484, 7.172], [-7.825, -1.936, 7.172], [-10.341, -4.357, 7.172], [-3.633, 6.293, 7.172], [-6.149, 3.873, 7.172], [-8.664, 1.452, 7.172], [-0.28, 5.325, 7.172], [-4.472, 9.682, 7.172], [-6.987, 7.261, 7.172], [-9.502, 4.841, 7.172], [-1.118, 8.713, 7.172]]}}], "notes_on_the_results": {"notes": ["in the second cell, the contact's top layer has distorted, by up to 0.18 Å, as in a charge density wave that fits this cell or by the sheet's pull, while the slab's bottom was held flat, so the barriers and the step in the vacuum level include any change that this makes in the contact", "in the slab's own method the sheet's conduction edge lies at +0.09 eV from the Fermi level, so with 0.1 eV of smearing electrons enter that band and hold the Fermi level there; the electron barrier uses HSE06's edge with its spin–orbit shift, which lies at +0.19 eV from that one"]}, "run_times": ["starting structure from the learned potential PET-MAD, 2 runs (9 to 114 atoms): 15 to 40 s each on 16 vCPUs (AMD EPYC).", "r²SCAN+rVV10 relaxation in our DFT code (9 atoms): 44 s on 16 vCPUs (Intel Xeon).", "r²SCAN+rVV10 single point in our DFT code (9 atoms): 19 s on 16 vCPUs (AMD EPYC).", "r²SCAN+rVV10 single points on the whole and its two parts in our DFT code (9 atoms): 20 s on 16 vCPUs (AMD EPYC).", "r²SCAN+rVV10 relaxation in our DFT code (114 atoms): 1,857 s on 60 vCPUs (Intel Xeon).", "r²SCAN+rVV10 single point in our DFT code (114 atoms): 243 s on 60 vCPUs (Intel Xeon).", "r²SCAN+rVV10 single points on the whole and its two parts in our DFT code (114 atoms): 231 s on 60 vCPUs (Intel Xeon)."]}